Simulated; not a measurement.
{"formula": "Na11Li5Ba14N6", "space_group": "F-43m", "property": "surface energy and work function", "of": {"face": "(1 1 0)", "termination": "2 Ba, with 2 Na at 0.54 Å and 2 Ba at 1.00 Å beneath it as cut"}, "method": {"name": "r²SCAN on a slab", "program": "dft"}, "notes": ["The cut isn't flat, but goes round some atoms.", "The slab is bare and stoichiometric. A learned potential (PET-OMat) chose its cut and starting positions, from which r²SCAN relaxed it, with its middle held."], "caution": "Some of these results are doubtful; see the notes after them.", "structure": {"cell": {"a": 17.846}, "sites": [["Na", "4a", 0, 0, 0], ["Na", "16e", 0.1723, 0.1723, 0.1723], ["Na", "24g", 0.5093, 0.25, 0.25], ["Li", "4b", 0.5, 0.5, 0.5], ["Li", "16e", 0.8175, 0.8175, 0.8175], ["Ba", "16e", 0.3981, 0.3981, 0.3981], ["Ba", "16e", 0.6024, 0.6024, 0.6024], ["Ba", "24f", 0.2162, 0, 0], ["N", "24f", 0.354, 0, 0]], "relaxed_in": "r²SCAN", "starting_structure": "a calculated one from the Materials Project", "slab": {"atoms": 72, "thickness_A": 12.6, "surface_cell": {"a": 12.62, "b": 17.85, "gamma": 90.0}}}, "values": {"surface_energy_J_per_m2": null, "work_function_eV": null}, "ground_state": {"method": "r²SCAN", "program": "dft", "energy_above_hull_meV_per_atom": 31, "magnetic_order": "none"}, "notes_on_the_results": {"notes": ["More than 3.5 Å below the face, neighbouring atoms move 1.8 Å against each other as the slab relaxes, so it may no longer be a piece of this crystal. So its figures are unreliable, and none is given as a value.", "The cut breaks 7.1 Na–Ba (3.86 to 4.23 Å) and 3.6 Na–Na (3.79 Å) bonds per nm², besides 10.7 Na–Ba (4.40 to 4.50 Å) contacts, for the two new faces together.", "The remaining notes are on the crystal's structure and ground state.", "The crystal's relaxation moved far from the starting structure."], "on_the_method": {"known_error": "None applies, since it gives no value."}}, "run_times": {"this_property": ["The learned potential PET-OMat, first guess at the structure, which DFT may not use (36 atoms): 11 s on 4 vCPUs (AMD EPYC).", "The learned potential PET-OMat, screening and relaxations of candidate slabs, 3 runs (at most 112 atoms): from 60 s (1 face) to 5.9 min (8 faces) on 16 vCPUs, summing to 9.7 min.", "r²SCAN relaxation in a fixed cell, 6 runs (9 k-points, cell with vacuum): from 27 s (36 atoms, 6 steps) to 6.3 min (72 atoms, 8 steps) on 16 vCPUs, summing to 15 min.", "r²SCAN single point, 9 runs: from 21 s (36 atoms, 25 k-points, cell with vacuum) to 9.6 min (36 atoms, 220 k-points) on 16 vCPUs, summing to 30 min.", "Together these used 15 vCPU-hours.", "These runs were for 6 cuts of its faces together."]}}